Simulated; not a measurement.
{"step": "HCHO* → HCO* + H*", "face": "MnP-type RhSi(011)", "about": "Part of a network of reactions for the thermal atomic layer deposition of RhSi on itself. The slab was cut from the crystal at rev-vdW-DF2's lattice (a = 5.570, b = 3.107, c = 6.393 Å), and is 7.0 Å thick, with its lowest 50% of atoms held and Si outermost. In rev-vdW-DF2 it had the lowest surface energy of 38 endings of 9 low-index faces that aren't polar, each in its smallest cell, at chemical potentials midway between those of the film's equilibria with its two neighbouring solids. In rev-vdW-DF2's tests of this slab with Cl, CO and an adatom, a finer k-mesh than the energies' moved an energy of adsorption by up to 0.02 eV (1.2%), and more held layers by 0.05 eV (3.8%), where the percentages are of those energies' mean size. The film is taken to be this form of the crystal, though it may grow in another, or be amorphous.", "method": "Plane-wave PAW DFT in our DFT code. rev-vdW-DF2 made the structures and vibrations, from starts that learned potentials proposed, and r²SCAN+rVV10, optB88-vdW and RPBE are single points on those structures. optB88-vdW is close kin to rev-vdW-DF2, so their agreement shows little, and RPBE has no dispersion, so it binds large fragments too weakly. A star marks what is adsorbed. Each fragment is alone in its cell on a clean face, where a film that grows is crowded and rough. Energies are electronic, with no zero-point energy unless they say so. The slab is Rh48Si48, with its lowest 48 atoms held, in a cell of 1.58 nm² by 22.5 Å, with a dipole correction. Its k-mesh is 2×2 shifted for structures and 2×2 shifted for energies, which are extrapolated from a Gaussian smearing of 0.2 eV. Each energy had a search for lower electronic states. rev-vdW-DF2's also tested for a magnet, and the other methods have spin only where it found one. Wavenumbers are with the slab held still, so by the reduced mass the stretch of a bond to one of its atoms is too low, by up to about half where that atom is much the lighter. Reactants and products are each at their lowest found, and apart, from runs that aren't among those timed here. Free molecules and solids were relaxed in rev-vdW-DF2 too, in cells and meshes of their own, and each method has one cutoff for them and the slab. Atoms count as bonded within 1.22 times the sum of their covalent radii plus 0.1 Å, and hollows of different stacking aren't told apart.", "search": "The learned potential PET-MAD began 18 scans and 40 guesses with the bonds half made, and refined the lowest, which it also tried at 24 other places. Another learned potential climbed from 32 copies of the lowest tops. DFT tried 3 of the lowest paths, and a lower one may exist. Moves between sites and conformers are taken to be faster than the step. One calculator jumped between all these structures, which is the likely cause of any warning on its trajectory's energy.", "known_errors": ["Against 15 barriers of small molecules on Ru, Rh, Ir and NiAl, derived from measurements (three are those of functionals that match molecular beams, one of them RPBE), the mean absolute error was 0.41 eV (46% of the mean size) in rev-vdW-DF2, 0.50 (55%) in r²SCAN+rVV10, 0.35 (39%) in optB88-vdW and 0.16 (18%) in RPBE. On average rev-vdW-DF2 put the 7 from the gas 0.56 eV (77%) too low, the 5 splittings on the surface 0.29 eV (31%) too low and the 3 recombinations 0.28 eV (22%) too high. In rev-vdW-DF2, 29 differences between them of over 0.2 eV (0.87 on average) were 58% off, and 86% had the right sign. So rev-vdW-DF2 missed our pass mark (0.2 eV and 25%, with differences under 50% off and 85% right in sign). RPBE met it. Trends between faces are barely tested. No measured case had a halogen, a precursor or a large ligand, or was on Mo or a silicide.", "A random 162 steps were searched again on PET-MAD alone, about three times as hard and from another seed. In rev-vdW-DF2 its top was over 0.1 eV lower (about 14% of a typical barrier) in 24, and that much higher in 11. Only 10 of the lower ones were converged saddles that lead to the products, and those were at most 0.5 eV lower.", "As a test of the program alone, VASP made r²SCAN+rVV10 single points on the same structures for 1099 steps of smaller fragments without spin. Its barriers differed from our DFT code's by a mean 0.004 eV (0.6% of their mean size), and by at most 0.03."], "outcome": "The top is a saddle that was converged on DFT's forces, with a negative curvature along its mode. DFT relaxations from its two sides gave the structures before and after it. Those could stop at 0.05 eV/Å, so either may be a shelf and no true minimum.", "top_above_the_reactants_eV": {"rev-vdW-DF2": 0.93, "r²SCAN+rVV10": 0.96, "optB88-vdW": 0.98, "RPBE": 0.96, "range": "0.05 eV, 5% of their mean size (0.05 eV without RPBE)"}, "top_above_the_free_molecule_eV": {"rev-vdW-DF2": -0.7, "r²SCAN+rVV10": -0.9, "optB88-vdW": -0.63, "RPBE": 0.0, "range": "0.90 eV, 161% of their mean size (0.27 eV without RPBE)", "signs": "too near zero to tell"}, "reaction_energy_eV": {"rev-vdW-DF2": 0.41, "r²SCAN+rVV10": 0.44, "optB88-vdW": 0.4, "RPBE": 0.39, "range": "0.05 eV, 12% of their mean size (0.04 eV without RPBE)", "signs": "agree"}, "rates": {"about": "By transition-state theory, at kT/h over the highest in free energy of the top and the two sides, with no tunnelling, diffusion or count of equivalent paths. Where two fragments meet, a constant is per site, and is to be multiplied by both coverages. The adsorbate's atoms vibrate harmonically on a rigid slab, with imaginary modes and those under 50 cm⁻¹ raised to that, which understates the entropy of what is loosely bound.", "°C": [200, 300, 400], "forward": {"rev-vdW-DF2_zero_point_change_to_the_top_eV": -0.13, "rev-vdW-DF2_prefactor_over_the_top_at_300_°C_per_s": "4.4e+12", "log10_rate_constant_per_s": {"rev-vdW-DF2": [4.1, 5.6, 6.7], "r²SCAN+rVV10": [3.8, 5.4, 6.5], "optB88-vdW": [3.6, 5.2, 6.3], "RPBE": [3.8, 5.4, 6.5], "range": [0.5, 0.4, 0.4], "range_without_RPBE": [0.5, 0.4, 0.4]}}, "backward": {"rev-vdW-DF2_zero_point_change_to_the_top_eV": -0.03, "rev-vdW-DF2_prefactor_over_the_top_at_300_°C_per_s": "5.1e+12", "log10_rate_constant_per_s": {"rev-vdW-DF2": [7.5, 8.4, 9.1], "r²SCAN+rVV10": [7.5, 8.4, 9.1], "optB88-vdW": [6.8, 7.9, 8.6], "RPBE": [7.0, 8.0, 8.7], "range": [0.7, 0.5, 0.5], "range_without_RPBE": [0.7, 0.5, 0.5]}}, "from_the_gas": {"about": "Of an ideal gas that is trapped at every collision, and then either leaves or takes this step, on 15 sites a nm².", "collisions_per_site_and_s_at_10_Pa": [15000.0, 13000.0, 12000.0], "log10_chance_per_collision": {"rev-vdW-DF2": [0.0, 0.0, 0.0], "r²SCAN+rVV10": [0.0, 0.0, 0.0], "optB88-vdW": [0.0, 0.0, -0.1], "RPBE": [-4.2, -4.2, -4.1], "range": [4.2, 4.2, 4.1], "range_without_RPBE": [0.0, 0.0, 0.1]}}}, "in_rev-vdW-DF2": {"apart": {"HCHO*": "C to 1 Rh and 1 Si; O to 1 Si", "HCO*": "C to 1 Rh and 1 Si; O to 1 Si", "H*": "H to 1 Si"}, "along_the_path": {"before": {"eV_against_the_top_on_the_structures_mesh": -0.92, "parting_C1–H2_Å": 1.1, "bonded": "C to 1 Rh and 1 Si; O to 1 Si"}, "top": {"eV_against_the_top_on_the_structures_mesh": 0.0, "parting_C1–H2_Å": 1.59, "bonded": "C to 1 Rh and 1 Si; H to 1 Si; O to 1 Si"}, "after": {"eV_against_the_top_on_the_structures_mesh": -0.64, "parting_C1–H2_Å": 3.04, "bonded": "C to 1 Rh and 1 Si; H to 1 Si; O to 1 Si"}}, "at_the_top": {"bonds_to_the_slab_Å": {"C1–Rh(s)": [2.06], "C1–Si(s)": [2.4], "H2–Si(s)": [1.63], "O4–Si(s)": [1.77]}, "own_bonds_Å": {"C1–H3": 1.1, "C1–O4": 1.33}, "bader_charge_e": -1.12, "bader_charges_e": {"C1": 0.49, "H2": -0.41, "H3": 0.09, "O4": -1.28}, "work_function_eV": {"clean": 4.84, "with_it": 4.83}, "d_band_centre_of_the_bonded_atoms_when_clean_eV": -2.05, "largest_move_of_a_slab_atom_Å": 0.18, "wavenumbers_cm-1": "917i 183 268 379 453 596 807 983 1148 1198 1592 2985", "structure_Å": "C1 0.00 0.00 1.25; H2 1.52 0.27 1.63; H3 -0.29 0.80 1.94; O4 -0.26 -1.23 1.69; Rh(s) 0.00 0.15 -0.80; Si(s) -0.22 -2.12 0.15; Si(s) 2.22 0.45 0.16"}}, "notes": ["No barrier was sought between the gas and its adsorbed state."], "run_times": ["a search for a fragment's poses with the learned potential PET-MAD (100 atoms): 216 s on 16 vCPUs (AMD EPYC).", "a search for a step's saddles with the learned potential PET-MAD (100 atoms): 1,209 s on 16 vCPUs (AMD EPYC).", "rev-vdW-DF2 search for a saddle and its ends in our DFT code, with the learned potential PET-MAD choosing the steps (100 atoms): 862 s on 16 vCPUs (AMD EPYC).", "rev-vdW-DF2 relaxation of a slab in our DFT code (96 atoms): 34 s on 16 vCPUs (AMD EPYC).", "rev-vdW-DF2 single point on a slab in our DFT code, with a search for lower electronic states, 3 runs (96 to 100 atoms): 20 to 237 s each on 16 vCPUs (AMD EPYC).", "r²SCAN+rVV10 single point on a slab in our DFT code, with a search for lower electronic states, 2 runs (96 to 100 atoms): 98 to 188 s each on 16 vCPUs (AMD EPYC, Intel Xeon).", "optB88-vdW single point on a slab in our DFT code, with a search for lower electronic states, 2 runs (96 to 100 atoms): 34 to 37 s each on 16 vCPUs (AMD EPYC).", "RPBE single point on a slab in our DFT code, with a search for lower electronic states, 2 runs (96 to 100 atoms): 19 to 35 s each on 16 vCPUs (AMD EPYC).", "searches for saddles and their ends with a learned potential, and not DFT (100 atoms): 18 s on one shared H100.", "rev-vdW-DF2 force constants of an adsorbate by finite differences in our DFT code (100 atoms): 353 s on 16 vCPUs (AMD EPYC)."]}